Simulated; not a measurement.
{"series": "Added Cl atoms in amorphous In–Ga oxides", "what_changes": "Ga's share of the cations, and the rate of cooling where the members' names differ in it", "about": "These values are gathered from the members' own records, and the series may have further members that aren't given here. A pair of members is compared in the methods that have both. The methods disagree on it if two put it in opposite orders, each by more than any stated margin, and it's otherwise too close to tell if one is within that margin. Signs are counted likewise. A percentage is null where the mean size is within the margin. Agreement between methods doesn't show that they're right.", "quantities": [{"quantity": "the mean over sites of the barrier of the lowest hop found at charge −1 (Cl moves to another place), in eV", "methods_and_checks": ["Plane-wave PAW DFT in our DFT code, in periodic amorphous cells of about 72 metal atoms that a learned potential quenched and r²SCAN relaxed. r²SCAN found the structures, and the hybrids are single points there. DD-PBE0 has 1/ε∞ of exact exchange, and HISS is a double range-separated hybrid. Each site is an O that was chosen at random, apart from its cell's others. \"HSE06, relaxed\" is no single point, but has each structure converged again in HSE06. At each charge DFT relaxed starting structures about the site. Where a first round of those gave a form of the wanted sort, with an even number of electrons, a learned potential proposed more. The lowest form of that sort was taken, which needn't be the lowest in the cell. Where hops were searched, it then settled, step by step, into any lower minimum that it reaches with its charge kept, either over less than 0.2 eV or, if that minimum is no hop away, by a way no higher than its lowest hop. The film wasn't annealed about it. Only the ion Cl⁻ was searched, between the film's atoms or in the place of an O that it pushes out. The first starts lay within about 3.5 Å of the chosen O, and were followed wherever they relaxed to. A hop moves the defect by over 1.5 Å, or changes which anions are bonded to each other. It keeps its charge all the way, and in r²SCAN has a barrier back of at least 0.15 eV. Ways on which the charge leaves for a band weren't aimed at, and don't count. A move of under 2.5 Å counts only if the ion both loses a metal and gains one. Changing places with an O was hardly searched. A hop may only cross the void that it's in, and leaving that can take several times as much, so the lowest doesn't show how mobile it is. A hop's barrier is r²SCAN's highest saddle over the start, with no zero-point energy or correction for images. Where it has several, those within 0.1 eV of that one were tested too, and some lower ones, as where its prefactor is large. Its rate adds the waiting time over any of them that lengthens the wait by a quarter or more in some method. An untested one may still be the slowest. A rate is along that one way, and counts no time in any minimum but the start. A hop's end may fall further. A single hop may be undone, so these aren't the activation energies of diffusion. A hop is a site's lowest of its sort in r²SCAN, even where the defect would sooner ionise. A site has no value where none of that sort was converged, and may have none where its search suggests a lower one, so those that have one needn't be typical. Nor has it one in a method in which the hop is shallow, with a filled level at its start or a counted saddle over the conduction edge or within 0.3 eV of it. Of a site's hops that end with the same sort of bonds among anions, only the lowest counts, and none does where a lower way was left unjoined. Two sites that lead to one form and hop count once. The methods share their sites, so they can agree on a difference that is only the sites' scatter. At 14 sites of seven such defects in two compositions, r²SCAN's search was repeated with about twice the starts and paths. Two, of F and Cl in an O's place, found lower starts and hadn't ended. Of the others' 14 lowest barriers, eight stayed within 0.05 eV, and six fell, by 3 to 23%, so a lower hop is often missed. Converged again in cells four times as large, in r²SCAN at the lower cutoff, 13 barriers moved by 0.06 eV (root mean square; 4% of their mean), and one of them by about 20%. Another, which moves 26 atoms, didn't converge there. At the same structures, 94 r²SCAN barriers, none of them O₂'s, differed in VASP by 0.05 eV (root mean square; 4% of their mean), and the oxide ion's by 9%. Against the RPA at the same structures, 131 barriers of F, Cl, N₂ and the oxide ion differed by 8% in r²SCAN, 4% in HSE06, 5% in DD-PBE0 and 14% in HISS (root mean squares, over their mean of 1.3 eV). These defects' prefactors weren't tested, and nor was the harmonic approximation. We know of no measured barrier or rate that is surely this defect's, so these values are unchecked."], "members": [{"member": "In:Ga:Zn = 1:0:0, cooled at 30 K/ps", "note": "Over 7 of 7 sites, with a standard error of about 0.12.", "r²SCAN": 1.64, "HSE06": 1.63, "DD-PBE0": 1.63, "HISS": 1.69, "HSE06, relaxed": 1.62}, {"member": "In:Ga:Zn = 3:1:0, cooled at 10 K/ps", "note": "Over 7 of 8 sites, with a standard error of about 0.29.", "r²SCAN": 1.3, "HSE06": 1.33, "DD-PBE0": 1.34, "HISS": 1.47, "HSE06, relaxed": 1.33}, {"member": "In:Ga:Zn = 2:1:0, cooled at 10 K/ps", "note": "Over 6 of 8 sites, with a standard error of about 0.16. Those that have it needn't be typical.", "r²SCAN": 1.33, "HSE06": 1.28, "DD-PBE0": 1.28, "HISS": 1.27, "HSE06, relaxed": 1.28}, {"member": "In:Ga:Zn = 1:1:0, cooled at 10 K/ps", "note": "Over 8 of 8 sites, with a standard error of about 0.23.", "r²SCAN": 1.43, "HSE06": 1.46, "DD-PBE0": 1.49, "HISS": 1.61}, {"member": "In:Ga:Zn = 1:2:0, cooled at 10 K/ps", "note": "Over 7 of 8 sites, with a standard error of about 0.21.", "r²SCAN": 1.44, "HSE06": 1.47, "DD-PBE0": 1.48, "HISS": 1.58, "HSE06, relaxed": 1.46}, {"member": "In:Ga:Zn = 1:5:0, cooled at 10 K/ps", "note": "Over 7 of 8 sites, with a standard error of about 0.28.", "r²SCAN": 1.25, "HSE06": 1.28, "DD-PBE0": 1.29, "HISS": 1.34, "HSE06, relaxed": 1.28}, {"member": "In:Ga:Zn = 0:1:0, cooled at 10 K/ps", "note": "Over 7 of 8 sites, with a standard error of about 0.24.", "r²SCAN": 1.77, "HSE06": 1.8, "DD-PBE0": 1.84, "HISS": 1.96, "HSE06, relaxed": 1.8}], "agreement": {"margin": 0.42, "all methods": {"on_each_member's_sign": {"agree": 7, "disagree": 0}, "on_each_pair's_order": {"agree": 3, "disagree": 0, "too_close_to_tell": 18}}, "HSE06 against r²SCAN": {"on_each_member's_sign": {"agree": 7, "disagree": 0}, "on_each_pair's_order": {"agree": 3, "disagree": 0, "too_close_to_tell": 18}, "mean_difference": 0.0129, "mean_absolute_difference_as_percent_of_the_mean_size": 2.1, "mean_absolute_difference_in_changes_between_members_as_percent_of_their_mean_size": null}, "DD-PBE0 against r²SCAN": {"on_each_member's_sign": {"agree": 7, "disagree": 0}, "on_each_pair's_order": {"agree": 3, "disagree": 0, "too_close_to_tell": 18}, "mean_difference": 0.0271, "mean_absolute_difference_as_percent_of_the_mean_size": 3.1, "mean_absolute_difference_in_changes_between_members_as_percent_of_their_mean_size": null}, "HISS against r²SCAN": {"on_each_member's_sign": {"agree": 7, "disagree": 0}, "on_each_pair's_order": {"agree": 3, "disagree": 0, "too_close_to_tell": 18}, "mean_difference": 0.109, "mean_absolute_difference_as_percent_of_the_mean_size": 8.7, "mean_absolute_difference_in_changes_between_members_as_percent_of_their_mean_size": null}, "HSE06, relaxed against r²SCAN": {"on_each_member's_sign": {"agree": 6, "disagree": 0}, "on_each_pair's_order": {"agree": 3, "disagree": 0, "too_close_to_tell": 12}, "mean_difference": 0.00667, "mean_absolute_difference_as_percent_of_the_mean_size": 2.1, "mean_absolute_difference_in_changes_between_members_as_percent_of_their_mean_size": null}}}, {"quantity": "the mean over sites of log10 of the rate per second of the lowest hop found at charge −1 (Cl moves to another place), at 400 °C", "methods_and_checks": ["Plane-wave PAW DFT in our DFT code, in periodic amorphous cells of about 72 metal atoms that a learned potential quenched and r²SCAN relaxed. r²SCAN found the structures, and the hybrids are single points there. DD-PBE0 has 1/ε∞ of exact exchange, and HISS is a double range-separated hybrid. Each site is an O that was chosen at random, apart from its cell's others. \"HSE06, relaxed\" is no single point, but has each structure converged again in HSE06. At each charge DFT relaxed starting structures about the site. Where a first round of those gave a form of the wanted sort, with an even number of electrons, a learned potential proposed more. The lowest form of that sort was taken, which needn't be the lowest in the cell. Where hops were searched, it then settled, step by step, into any lower minimum that it reaches with its charge kept, either over less than 0.2 eV or, if that minimum is no hop away, by a way no higher than its lowest hop. The film wasn't annealed about it. Only the ion Cl⁻ was searched, between the film's atoms or in the place of an O that it pushes out. The first starts lay within about 3.5 Å of the chosen O, and were followed wherever they relaxed to. A hop moves the defect by over 1.5 Å, or changes which anions are bonded to each other. It keeps its charge all the way, and in r²SCAN has a barrier back of at least 0.15 eV. Ways on which the charge leaves for a band weren't aimed at, and don't count. A move of under 2.5 Å counts only if the ion both loses a metal and gains one. Changing places with an O was hardly searched. A hop may only cross the void that it's in, and leaving that can take several times as much, so the lowest doesn't show how mobile it is. A hop's barrier is r²SCAN's highest saddle over the start, with no zero-point energy or correction for images. Where it has several, those within 0.1 eV of that one were tested too, and some lower ones, as where its prefactor is large. Its rate adds the waiting time over any of them that lengthens the wait by a quarter or more in some method. An untested one may still be the slowest. A rate is along that one way, and counts no time in any minimum but the start. A hop's end may fall further. A single hop may be undone, so these aren't the activation energies of diffusion. A hop is a site's lowest of its sort in r²SCAN, even where the defect would sooner ionise. A site has no value where none of that sort was converged, and may have none where its search suggests a lower one, so those that have one needn't be typical. Nor has it one in a method in which the hop is shallow, with a filled level at its start or a counted saddle over the conduction edge or within 0.3 eV of it. Of a site's hops that end with the same sort of bonds among anions, only the lowest counts, and none does where a lower way was left unjoined. Rates are from harmonic transition-state theory with quantum modes and no thermal expansion, times Skodje and Truhlar's tunnelling factor for a parabolic barrier. A prefactor is one saddle's rate divided by exp(−barrier/kT), so it includes the zero-point energy, which the barrier leaves out. Every method's rate has r²SCAN's prefactor, in which any other mode within 15 cm⁻¹ of zero counts as 15. Two sites that lead to one form and hop count once. The methods share their sites, so they can agree on a difference that is only the sites' scatter. At 14 sites of seven such defects in two compositions, r²SCAN's search was repeated with about twice the starts and paths. Two, of F and Cl in an O's place, found lower starts and hadn't ended. Of the others' 14 lowest barriers, eight stayed within 0.05 eV, and six fell, by 3 to 23%, so a lower hop is often missed. Converged again in cells four times as large, in r²SCAN at the lower cutoff, 13 barriers moved by 0.06 eV (root mean square; 4% of their mean), and one of them by about 20%. Another, which moves 26 atoms, didn't converge there. At the same structures, 94 r²SCAN barriers, none of them O₂'s, differed in VASP by 0.05 eV (root mean square; 4% of their mean), and the oxide ion's by 9%. Against the RPA at the same structures, 131 barriers of F, Cl, N₂ and the oxide ion differed by 8% in r²SCAN, 4% in HSE06, 5% in DD-PBE0 and 14% in HISS (root mean squares, over their mean of 1.3 eV). These defects' prefactors weren't tested, and nor was the harmonic approximation. We know of no measured barrier or rate that is surely this defect's, so these values are unchecked."], "members": [{"member": "In:Ga:Zn = 1:0:0, cooled at 30 K/ps", "note": "Over 7 of 7 sites, with a standard error of about 1.42.", "r²SCAN": 0.5, "HSE06": 0.5, "DD-PBE0": 0.5, "HISS": 0.1, "HSE06, relaxed": 0.6}, {"member": "In:Ga:Zn = 3:1:0, cooled at 10 K/ps", "note": "Over 7 of 8 sites, with a standard error of about 1.83.", "r²SCAN": 3.3, "HSE06": 2.9, "DD-PBE0": 2.9, "HISS": 1.8, "HSE06, relaxed": 3.0}, {"member": "In:Ga:Zn = 2:1:0, cooled at 10 K/ps", "note": "Over 6 of 8 sites, with a standard error of about 1.15. Those that have it needn't be typical.", "r²SCAN": 2.7, "HSE06": 3.1, "DD-PBE0": 3.1, "HISS": 3.1, "HSE06, relaxed": 3.1}, {"member": "In:Ga:Zn = 1:1:0, cooled at 10 K/ps", "note": "Over 8 of 8 sites, with a standard error of about 1.66.", "r²SCAN": 2.5, "HSE06": 2.3, "DD-PBE0": 2.2, "HISS": 1.3}, {"member": "In:Ga:Zn = 1:2:0, cooled at 10 K/ps", "note": "Over 7 of 8 sites, with a standard error of about 1.76.", "r²SCAN": 2.3, "HSE06": 2.1, "DD-PBE0": 2.0, "HISS": 1.2, "HSE06, relaxed": 2.1}, {"member": "In:Ga:Zn = 1:5:0, cooled at 10 K/ps", "note": "Over 7 of 8 sites, with a standard error of about 2.05.", "r²SCAN": 3.5, "HSE06": 3.3, "DD-PBE0": 3.3, "HISS": 2.8, "HSE06, relaxed": 3.3}, {"member": "In:Ga:Zn = 0:1:0, cooled at 10 K/ps", "note": "Over 7 of 8 sites, with a standard error of about 1.69.", "r²SCAN": -0.3, "HSE06": -0.5, "DD-PBE0": -0.8, "HISS": -1.7, "HSE06, relaxed": -0.5}], "agreement": {"margin": 2.9, "all methods": {"on_each_member's_sign": {"agree": 0, "disagree": 0, "too_close_to_tell": 7}, "on_each_pair's_order": {"agree": 3, "disagree": 0, "too_close_to_tell": 18}}, "HSE06 against r²SCAN": {"on_each_member's_sign": {"agree": 1, "disagree": 0, "too_close_to_tell": 6}, "on_each_pair's_order": {"agree": 3, "disagree": 0, "too_close_to_tell": 18}, "mean_difference": -0.114, "mean_absolute_difference_as_percent_of_the_mean_size": null, "mean_absolute_difference_in_changes_between_members_as_percent_of_their_mean_size": null}, "DD-PBE0 against r²SCAN": {"on_each_member's_sign": {"agree": 1, "disagree": 0, "too_close_to_tell": 6}, "on_each_pair's_order": {"agree": 3, "disagree": 0, "too_close_to_tell": 18}, "mean_difference": -0.186, "mean_absolute_difference_as_percent_of_the_mean_size": null, "mean_absolute_difference_in_changes_between_members_as_percent_of_their_mean_size": null}, "HISS against r²SCAN": {"on_each_member's_sign": {"agree": 0, "disagree": 0, "too_close_to_tell": 7}, "on_each_pair's_order": {"agree": 3, "disagree": 0, "too_close_to_tell": 18}, "mean_difference": -0.843, "mean_absolute_difference_as_percent_of_the_mean_size": null, "mean_absolute_difference_in_changes_between_members_as_percent_of_their_mean_size": null}, "HSE06, relaxed against r²SCAN": {"on_each_member's_sign": {"agree": 2, "disagree": 0, "too_close_to_tell": 4}, "on_each_pair's_order": {"agree": 3, "disagree": 0, "too_close_to_tell": 12}, "mean_difference": -0.0667, "mean_absolute_difference_as_percent_of_the_mean_size": null, "mean_absolute_difference_in_changes_between_members_as_percent_of_their_mean_size": null}}}, {"quantity": "the mean over sites of the formation energy at charge −1, in eV", "methods_and_checks": ["Plane-wave PAW DFT in our DFT code, in periodic amorphous cells of about 72 metal atoms that a learned potential quenched and r²SCAN relaxed. r²SCAN found the structures, and the hybrids are single points there. DD-PBE0 has 1/ε∞ of exact exchange, and HISS is a double range-separated hybrid. Each site is an O that was chosen at random, apart from its cell's others. \"HSE06, relaxed\" is no single point, but has each structure converged again in HSE06. At each charge DFT relaxed starting structures about the site. Where a first round of those gave a form of the wanted sort, with an even number of electrons, a learned potential proposed more. The lowest form of that sort was taken, which needn't be the lowest in the cell. Where hops were searched, it then settled, step by step, into any lower minimum that it reaches with its charge kept, either over less than 0.2 eV or, if that minimum is no hop away, by a way no higher than its lowest hop. The film wasn't annealed about it. Only the ion Cl⁻ was searched, between the film's atoms or in the place of an O that it pushes out. The first starts lay within about 3.5 Å of the chosen O, and were followed wherever they relaxed to. A formation energy has the Fermi level at the same method's conduction edge, counts Cl from ½Cl₂ at rest, and has Kumagai and Oba's correction for a charge's images. A site that has no such form, as one that traps nothing, has no value. Two sites that lead to one form count once. The methods share their sites, so they can agree on a difference that is only the sites' scatter. At 30 sites of ten such defects in three compositions, r²SCAN's search was repeated with up to twice the starts and other random shakes. Of their 55 forms, 51 kept their energy within 0.05 eV. The other four differed by 0.3 to 0.5 eV (20 to 35% of r²SCAN's mean gap), two each way, so a search can miss a lower form. In cells four times as large, relaxed again in r²SCAN at the lower cutoff and with no new search, 55 formation energies moved by 0.13 eV, and 39 levels by 0.12 (root mean squares; both about 9% of that gap). Those of charged added O, of two holes and of two trapped electrons moved by up to 0.5. At the same structures, 16 r²SCAN levels differed in VASP by 0.04 eV, and 47 formation energies by 0.08 (root mean squares; 3 and 6% of that gap). No energy or level of this defect in an amorphous film was compared with a measurement, so those and their trends with composition are unchecked. In crystals, the enthalpies of making ZnCl₂, GaCl₃ and InCl₃ from their metals' oxides and Cl₂, with O₂ given off, were compared with measured ones, at 298 K and with r²SCAN's harmonic modes. HSE06's were 0.06 eV off for each Cl (a root mean square; 25% of these small enthalpies), within our bar of 0.2 eV, r²SCAN's 28%, DD-PBE0's 24% and HISS's 9%. HSE06's changes between metals were off by 12% of the measured changes, within our bar of 50%. None has dispersion, which would lower these open crystals, so errors may cancel there. HSE06's gap of amorphous InGaZnO₄ is 21% under measured ones, and DD-PBE0's and HISS's are 8 to 9% over."], "members": [{"member": "In:Ga:Zn = 1:0:0, cooled at 30 K/ps", "note": "Over 7 of 7 sites, with a standard error of about 0.14. Hops were searched at 7 sites, which lets a form settle lower.", "r²SCAN": -0.49, "HSE06": -0.26, "DD-PBE0": -0.55, "HISS": -0.83, "HSE06, relaxed": -0.3}, {"member": "In:Ga:Zn = 3:1:0, cooled at 10 K/ps", "note": "Over 8 of 8 sites, with a standard error of about 0.12. Hops were searched at 8 sites, which lets a form settle lower.", "r²SCAN": -0.1, "HSE06": 0.02, "DD-PBE0": -0.33, "HISS": -0.63, "HSE06, relaxed": -0.02}, {"member": "In:Ga:Zn = 2:1:0, cooled at 10 K/ps", "note": "Over 8 of 8 sites, with a standard error of about 0.12. Hops were searched at 8 sites, which lets a form settle lower.", "r²SCAN": -0.43, "HSE06": -0.32, "DD-PBE0": -0.7, "HISS": -1.01, "HSE06, relaxed": -0.34}, {"member": "In:Ga:Zn = 1:1:0, cooled at 10 K/ps", "note": "Over 8 of 8 sites, with a standard error of about 0.11. Hops were searched at 8 sites, which lets a form settle lower.", "r²SCAN": -0.57, "HSE06": -0.45, "DD-PBE0": -0.91, "HISS": -1.08, "HSE06, relaxed": -0.49}, {"member": "In:Ga:Zn = 1:2:0, cooled at 10 K/ps", "note": "Over 8 of 8 sites, with a standard error of about 0.05. Hops were searched at 8 sites, which lets a form settle lower.", "r²SCAN": -0.7, "HSE06": -0.56, "DD-PBE0": -1.05, "HISS": -1.09, "HSE06, relaxed": -0.6}, {"member": "In:Ga:Zn = 1:5:0, cooled at 10 K/ps", "note": "Over 8 of 8 sites, with a standard error of about 0.16. Hops were searched at 8 sites, which lets a form settle lower.", "r²SCAN": -0.94, "HSE06": -0.86, "DD-PBE0": -1.43, "HISS": -1.42, "HSE06, relaxed": -0.89}, {"member": "In:Ga:Zn = 0:1:0, cooled at 10 K/ps", "note": "Over 8 of 8 sites, with a standard error of about 0.13. Hops were searched at 8 sites, which lets a form settle lower.", "r²SCAN": -1.31, "HSE06": -1.25, "DD-PBE0": -1.88, "HISS": -1.83, "HSE06, relaxed": -1.27}], "agreement": {"margin": 0.22, "all methods": {"on_each_member's_sign": {"agree": 6, "disagree": 0, "too_close_to_tell": 1}, "on_each_pair's_order": {"agree": 14, "disagree": 0, "too_close_to_tell": 7}}, "HSE06 against r²SCAN": {"on_each_member's_sign": {"agree": 6, "disagree": 0, "too_close_to_tell": 1}, "on_each_pair's_order": {"agree": 16, "disagree": 0, "too_close_to_tell": 5}, "mean_difference": 0.123, "mean_absolute_difference_as_percent_of_the_mean_size": 18.9, "mean_absolute_difference_in_changes_between_members_as_percent_of_their_mean_size": 13.2}, "DD-PBE0 against r²SCAN": {"on_each_member's_sign": {"agree": 6, "disagree": 0, "too_close_to_tell": 1}, "on_each_pair's_order": {"agree": 15, "disagree": 0, "too_close_to_tell": 6}, "mean_difference": -0.33, "mean_absolute_difference_as_percent_of_the_mean_size": 50.9, "mean_absolute_difference_in_changes_between_members_as_percent_of_their_mean_size": 43.8}, "HISS against r²SCAN": {"on_each_member's_sign": {"agree": 6, "disagree": 0, "too_close_to_tell": 1}, "on_each_pair's_order": {"agree": 14, "disagree": 0, "too_close_to_tell": 7}, "mean_difference": -0.479, "mean_absolute_difference_as_percent_of_the_mean_size": 73.8, "mean_absolute_difference_in_changes_between_members_as_percent_of_their_mean_size": 21.4}, "HSE06, relaxed against r²SCAN": {"on_each_member's_sign": {"agree": 6, "disagree": 0, "too_close_to_tell": 1}, "on_each_pair's_order": {"agree": 16, "disagree": 0, "too_close_to_tell": 5}, "mean_difference": 0.09, "mean_absolute_difference_as_percent_of_the_mean_size": 13.9, "mean_absolute_difference_in_changes_between_members_as_percent_of_their_mean_size": 11.5}}}]}